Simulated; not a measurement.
{"step": "CHCCHCHCCHO* → CHCCHCHC* + HCO*", "face": "W(110)", "about": "Part of a network of reactions for the thermal atomic layer deposition of W on itself. The slab was cut from the crystal at rev-vdW-DF2's lattice (a = 3.172 Å), and is 6.7 Å thick, with its lowest 50% of atoms held. In rev-vdW-DF2's tests of this slab with Cl, CO and an adatom, a finer k-mesh than the energies' moved an energy of adsorption by up to 0.04 eV (2.1%), a wider cell (where the site was the same) by 0.010 eV (0.5%), and more held layers by 0.02 eV (0.8%), where the percentages are of those energies' mean size.", "method": "Plane-wave PAW DFT in our DFT code. rev-vdW-DF2 made the structures and vibrations, from starts that learned potentials proposed, and r²SCAN+rVV10, optB88-vdW and RPBE are single points on those structures. optB88-vdW is close kin to rev-vdW-DF2, so their agreement shows little, and RPBE has no dispersion, so it binds large fragments too weakly. A star marks what is adsorbed. Each fragment is alone in its cell on a clean face, where a film that grows is crowded and rough. Energies are electronic, with no zero-point energy unless they say so. The slab is W64, with its lowest 32 atoms held, in a cell of 1.14 nm² by 22.5 Å, with a dipole correction. Its k-mesh is 3×3 for structures and 3×3 for energies, which are extrapolated from a Gaussian smearing of 0.2 eV. Each energy had a search for lower electronic states. rev-vdW-DF2's also tested for a magnet, and the other methods have spin only where it found one. Wavenumbers are with the slab held still, so by the reduced mass the stretch of a bond to one of its atoms is too low, by up to about half where that atom is much the lighter. Reactants and products are each at their lowest found, and apart, from runs that aren't among those timed here. Atoms count as bonded within 1.22 times the sum of their covalent radii plus 0.1 Å, and hollows of different stacking aren't told apart.", "search": "The learned potential PET-MAD began 18 scans and 40 guesses with the bonds half made, and refined the lowest, which it also tried at 24 other places. Another learned potential climbed from 32 copies of the lowest tops. DFT tried 2 of the lowest paths, and a lower one may exist. Moves between sites and conformers are taken to be faster than the step. One calculator jumped between all these structures, which is the likely cause of any warning on its trajectory's energy.", "known_errors": ["Against 15 barriers of small molecules on Ru, Rh, Ir and NiAl, derived from measurements (three are those of functionals that match molecular beams, one of them RPBE), the mean absolute error was 0.41 eV (46% of the mean size) in rev-vdW-DF2, 0.50 (55%) in r²SCAN+rVV10, 0.35 (39%) in optB88-vdW and 0.16 (18%) in RPBE. On average rev-vdW-DF2 put the 7 from the gas 0.56 eV (77%) too low, the 5 splittings on the surface 0.29 eV (31%) too low and the 3 recombinations 0.28 eV (22%) too high. In rev-vdW-DF2, 29 differences between them of over 0.2 eV (0.87 on average) were 58% off, and 86% had the right sign. So rev-vdW-DF2 missed our pass mark (0.2 eV and 25%, with differences under 50% off and 85% right in sign). RPBE met it. Trends between faces are barely tested. No measured case had a halogen, a precursor or a large ligand, or was on Mo or a silicide.", "A random 162 steps were searched again on PET-MAD alone, about three times as hard and from another seed. In rev-vdW-DF2 its top was over 0.1 eV lower (about 14% of a typical barrier) in 24, and that much higher in 11. Only 10 of the lower ones were converged saddles that lead to the products, and those were at most 0.5 eV lower.", "As a test of the program alone, VASP made r²SCAN+rVV10 single points on the same structures for 1099 steps of smaller fragments without spin. Its barriers differed from our DFT code's by a mean 0.004 eV (0.6% of their mean size), and by at most 0.03."], "outcome": "The top is a saddle that was converged on DFT's forces, with a negative curvature along its mode. DFT relaxations from its two sides gave the structures before and after it. Those could stop at 0.05 eV/Å, so either may be a shelf and no true minimum.", "top_above_the_reactants_eV": {"rev-vdW-DF2": 0.82, "r²SCAN+rVV10": 0.85, "optB88-vdW": 0.83, "RPBE": 0.82, "range": "0.03 eV, 4% of their mean size (0.03 eV without RPBE)"}, "reaction_energy_eV": {"rev-vdW-DF2": -0.42, "r²SCAN+rVV10": -0.55, "optB88-vdW": -0.38, "RPBE": -0.47, "range": "0.17 eV, 37% of their mean size (0.17 eV without RPBE)", "signs": "agree"}, "rates": {"about": "By transition-state theory, at kT/h over the highest in free energy of the top and the two sides, with no tunnelling, diffusion or count of equivalent paths. Where two fragments meet, a constant is per site, and is to be multiplied by both coverages. The adsorbate's atoms vibrate harmonically on a rigid slab, with imaginary modes and those under 50 cm⁻¹ raised to that, which understates the entropy of what is loosely bound.", "°C": [200, 300, 400], "forward": {"rev-vdW-DF2_zero_point_change_to_the_top_eV": -0.07, "rev-vdW-DF2_prefactor_over_the_top_at_300_°C_per_s": "9.6e+12", "log10_rate_constant_per_s": {"rev-vdW-DF2": [5.0, 6.4, 7.4], "r²SCAN+rVV10": [4.6, 6.1, 7.2], "optB88-vdW": [4.8, 6.3, 7.3], "RPBE": [5.0, 6.4, 7.5], "range": [0.4, 0.3, 0.3], "range_without_RPBE": [0.4, 0.3, 0.2]}}, "backward": {"rev-vdW-DF2_zero_point_change_to_the_top_eV": 0.01, "rev-vdW-DF2_prefactor_over_the_top_at_300_°C_per_s": "6.4e+12", "log10_rate_constant_per_s": {"rev-vdW-DF2": [-0.4, 1.9, 3.5], "r²SCAN+rVV10": [-2.2, 0.4, 2.3], "optB88-vdW": [-0.2, 2.1, 3.7], "RPBE": [-1.0, 1.4, 3.1], "range": [2.0, 1.7, 1.4], "range_without_RPBE": [2.0, 1.7, 1.4]}}}, "in_rev-vdW-DF2": {"apart": {"CHCCHCHCCHO*": "C to 3 W (×2); C to 1 W (×3); C to 2 W; O to 2 W", "HCO*": "C to 3 W; O to 2 W", "CHCCHCHC*": "C to 3 W (×3); C to 1 W (×2)"}, "along_the_path": {"before": {"eV_against_the_top_on_the_structures_mesh": -0.82, "parting_C8–C9_Å": 1.43, "bonded": "C to 3 W (×2); C to 1 W (×3); C to 2 W; O to 2 W"}, "top": {"eV_against_the_top_on_the_structures_mesh": 0.0, "parting_C8–C9_Å": 2.0, "bonded": "C to 3 W (×3); C to 1 W (×2); C to 2 W; O to 2 W"}, "after": {"eV_against_the_top_on_the_structures_mesh": -0.54, "parting_C8–C9_Å": 2.84, "bonded": "C to 3 W (×3); C to 1 W (×2); C to 2 W; O to 2 W"}}, "at_the_top": {"bonds_to_the_slab_Å": {"C1–W(s)": [2.15, 2.3, 2.36], "C3–W(s)": [2.18, 2.19, 2.39], "C4–W(s)": [2.4], "C6–W(s)": [2.43], "C8–W(s)": [2.09, 2.22, 2.41], "C9–W(s)": [2.08, 2.61], "O11–W(s)": [2.15, 2.29]}, "own_bonds_Å": {"C1–C3": 1.43, "C3–C4": 1.44, "C4–C6": 1.41, "C6–C8": 1.44, "C9–O11": 1.36}, "bader_charge_e": -2.81, "bader_charges_e": {"C1": -0.64, "C3": -0.63, "C4": -0.08, "C6": -0.09, "C8": -0.73, "C9": 0.24, "O11": -1.12}, "work_function_eV": {"clean": 5.02, "with_it": 4.36}, "d_band_centre_of_the_bonded_atoms_when_clean_eV": 0.0, "largest_move_of_a_slab_atom_Å": 0.18, "wavenumbers_cm-1": "382i 192 197 214 272 299 323 360 370 396 432 441 491 568 580 700 774 802 855 895 929 1028 1046 1094 1200 1244 1286 1380 1408 2947 2961 3011 3043", "structure_Å": "C1 0.00 0.00 1.56; H2 0.41 -0.27 2.55; C3 -1.27 0.66 1.54; C4 -2.04 1.42 2.48; H5 -1.53 2.11 3.16; C6 -3.44 1.46 2.40; H7 -3.93 2.21 3.03; C8 -4.24 0.68 1.49; C9 -6.09 1.38 1.81; H10 -6.02 1.83 2.81; O11 -7.09 0.45 1.75; W(s) -1.57 -0.91 0.05; W(s) 1.18 -0.92 0.01; W(s) 0.28 1.72 0.06; W(s) -2.55 1.77 0.16; W(s) -4.28 -0.85 0.08; W(s) -5.31 1.86 -0.07; W(s) -8.03 1.72 0.08; W(s) -7.06 -0.88 0.06"}}, "run_times": ["a search for a fragment's poses with the learned potential PET-MAD (75 atoms): 549 s on 16 vCPUs (AMD EPYC).", "a search for a step's saddles with the learned potential PET-MAD (75 atoms): 487 s on 16 vCPUs (Intel Xeon).", "rev-vdW-DF2 search for a saddle and its ends in our DFT code, with the learned potential PET-MAD choosing the steps (75 atoms): 939 s on 16 vCPUs (AMD EPYC).", "rev-vdW-DF2 relaxation of a slab in our DFT code (64 atoms): 78 s on 16 vCPUs (Intel Xeon).", "rev-vdW-DF2 single point on a slab in our DFT code, with a search for lower electronic states, 3 runs (64 to 75 atoms): 35 to 526 s each on 16 vCPUs (AMD EPYC, Intel Xeon).", "r²SCAN+rVV10 single point on a slab in our DFT code, with a search for lower electronic states, 2 runs (64 to 75 atoms): 196 to 209 s each on 16 vCPUs (AMD EPYC, Intel Xeon).", "optB88-vdW single point on a slab in our DFT code, with a search for lower electronic states, 2 runs (64 to 75 atoms): 71 to 75 s each on 16 vCPUs (AMD EPYC).", "RPBE single point on a slab in our DFT code, with a search for lower electronic states, 2 runs (64 to 75 atoms): 36 to 81 s each on 16 vCPUs (AMD EPYC, Intel Xeon).", "searches for saddles and their ends with a learned potential, and not DFT (75 atoms): 29 s on one shared H100.", "rev-vdW-DF2 force constants of an adsorbate by finite differences in our DFT code, 2 runs (75 atoms): 1,510 to 1,864 s each on 16 vCPUs (Intel Xeon)."]}